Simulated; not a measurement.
{"formula": "Bi2OS2", "space_group": "P4/nmm", "property": "point defect", "of": {"defect": "interstitial S"}, "method": {"name": "HSE06 supercell at one k-point, with the atoms held where r²SCAN+rVV10 left them after a search in PBEsol, and corrected for its size", "program": "VASP 6.6.1, with our DFT code for the band gap and the permittivities, our DFT code for the step to the valence-band top, and pydefect 0.10.1 for the correction", "known_error": "This sort of defect wasn't checked systematically, but donors' levels deeper than 0.1 eV were 0.3 eV from measured ones on average, and anion vacancies' 0.5 eV. Any check of this hybrid's levels against measurement, here or in the notes, used r²SCAN's step from the supercell's highest filled level to the valence-band top. None was repeated with the hybrid's own step, which is used here. That step is calculated in our DFT code, and is taken to be the same in VASP."}, "notes": ["Charges from +4 to −2 were calculated, in a supercell of 80 atoms whose images lie 11.2 Å apart. There, at one mean-value k-point, away from Γ, VASP relaxed 33 defect structures with PBEsol, and then, with r²SCAN+rVV10, the best at each charge that the defect held. A relaxation stops, often at its first step in the second functional, once it is predicted to gain under 4 meV more in the first or 8 meV in the second, and that gain is counted. One that runs out of steps may have up to 50 meV left. The size correction (after Kumagai and Oba) uses a static permittivity of 27 to over 200 by axis.", "Only its likeliest places were calculated, so a lower one may have been missed. Only the nearest neighbours are listed, so longer bonds may be left out.", "The remaining notes are on the crystal's structure and ground state.", "The ground state's two gaps alone don't show whether spin–orbit coupling has inverted the bands.", "Without spin–orbit coupling, the gap in r²SCAN+rVV10 of a compound of Pb, Bi or Po can be far wider than the real one, as it is in PbTe and Bi₂Te₃.", "With spin–orbit coupling a gap in r²SCAN+rVV10 is usually too narrow, unless the bands are inverted, so it needn't be nearer the real one than the gap without."], "caution": "Some of these results are doubtful; see the notes after them.", "structure": {"origin_choice": 2, "cell": {"a": 3.948, "c": 13.913}, "sites": [["Bi", "2c", 0.25, 0.25, 0.0898], ["Bi", "2c", 0.25, 0.25, 0.6331], ["O", "2a", 0.75, 0.25, 0], ["S", "2c", 0.25, 0.25, 0.3924], ["S", "2c", 0.25, 0.25, 0.8129]], "relaxed_in": "r²SCAN+rVV10", "starting_structure": "a calculated one from the Materials Project"}, "values": {"host_band_gap_eV": 1.28, "stable_charges": [4, 0], "further_charges_may_be_stable": true, "transition_levels": [{"charges": "+4/0", "above_valence_band_eV": 0.73, "below_conduction_band_eV": 0.55}]}, "ground_state": {"method": "r²SCAN+rVV10", "program": "our DFT code", "energy_above_hull_meV_per_atom": 0, "magnetic_order": "none"}, "notes_on_the_results": {"notes": ["VASP then ran HSE06 on six of the defect's structures and on the perfect cell, with the atoms held. Those are the states that were stable in r²SCAN or might become so, and the hybrid hasn't tested any other charge. The valence-band top is the perfect cell's highest level, moved by HSE06's own step from its k-point to the true top, and the gap of 1.3 eV is HSE06's by our DFT code. These values leave out spin–orbit coupling, which narrows the ground state's gap by 0.59 eV. The step from the perfect cell's highest filled level to the valence-band top is 0.41 eV, by two HSE06 runs in our DFT code on r²SCAN+rVV10's structures: the perfect supercell at its one k-point, and the crystal's own cell on a k-mesh. Having only one k-point shifts that level, usually downwards through the exact exchange, and counting the step from it cancels that error.", "As the Fermi level rises through the gap, the defect's charge goes from +4 to 0. (+4/0) lies 0.73 eV above the valence-band top and 0.55 eV below the conduction-band bottom. It takes more than one electron at once (negative U), and there the charge +3 lies 0.04 eV higher, +2 lies 0.11 eV higher and +1 lies 0.67 eV higher by a hydrogen-like estimate. No negative state was found to be stable in the gap (though the crossing (0/−2) lies only 0.15 eV inside the conduction band).", "Counting from the valence-band top, the study from r²SCAN+rVV10's energies, in the same gap, has (+4/0) at 0.59 eV. That study's figures are by VASP.", "At a charge of 0, it has 1 S at 2.09 Å, and one S atom has moved 1.1 Å away from it. At a charge of +4, it has 2 O at 1.52 Å and 1 S at 2.09 Å, and 2 Bi atoms have moved 0.8 to 0.9 Å away from it.", "At a charge of +4, HSE06 leaves a force of 0.9 eV/Å, net of any in the perfect cell, on an atom, so that state might gain up to some tenths of an eV by relaxing."]}, "run_times": {"this_property": ["Our DFT code, r²SCAN single point, 2 runs (10 atoms): 5 s (50 k-points) and 6 s (196 k-points) on 4 vCPUs.", "Our DFT code, r²SCAN single point with band energies, 7 runs (10 atoms): from 5 s (50 k-points, bands at 7 k-points) to 9 s (50 k-points, bands at 10 k-points) on 4 vCPUs, summing to 52 s.", "Our DFT code, HSE06 single point with band energies (10 atoms, 98 k-points, bands at 2 k-points): 31 s on 16 vCPUs (AMD EPYC).", "Our DFT code, r²SCAN DFPT Γ-point phonons, permittivity and Born charges with their ground state (10 atoms, 128 k-points, 672-point k-mesh for the field's response in a reduced basis): 4.5 min on 16 vCPUs (AMD EPYC).", "Our DFT code, r²SCAN DFPT Γ-point phonons with their ground state (10 atoms, 400 k-points): 4.0 min on 16 vCPUs (AMD EPYC).", "pydefect, finite-size charge corrections, 40 runs: 2 to 8 s each on 4 vCPUs, summing to 2.0 min.", "Our DFT code, HSE06 single point of the perfect supercell for the step to the valence-band top (80 atoms, 1 k-point): 51 s on 16 vCPUs (Intel Xeon).", "Our DFT code, HSE06 single point with band edges for the step to the valence-band top (10 atoms, 98 k-points): 49 s on 16 vCPUs (Intel Xeon).", "Its runs, timed or not, include those on the perfect crystal, and the semilocal search for the defect's structures."]}}